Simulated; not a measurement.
{"property": "XPS core-level shifts at a defect", "host": "rutile GeO₂", "formula": "GeO2", "space_group": "P4_2/mnm", "defect": "N on a site of O next to N on a site of O", "symbol": "N_O–N_O(+2)", "charge": 2, "series": ["Core-level shifts of N in rutile GeO₂", "Core-level shifts of the host's atoms around a guest on a site of O next to N on a site of O in rutile GeO₂"], "method": "Every value is calculated by DFT, and not measured, in the plane-wave PAW program VASP 6.6.1. The cell has 144 sites, on a lattice from r²SCAN in our DFT code, with one mean-value k-point, a cutoff of 410 eV, a finer grid for the density than usual and the PAW files Ge_d_GW, N and O. The start is the lowest state of this charge in an earlier search of many sites, shapes and spins, in r²SCAN and HSE06. Its relaxation is in the meta-GGA r²SCAN, as a closed shell. That state's bonds, charges and core levels are used to choose at most three atoms, within 5.5 Å of the defect. On that structure, r²SCAN, the screened hybrid HSE06 and the GGA PBEsol give each one's binding energy as the difference of two total energies (ΔSCF), without and with a whole core hole. Its electron leaves the cell, the valence electrons relax, and the atoms and the other core electrons are held. The hole has no spin, and there is no spin–orbit coupling. Such an energy holds a constant of the PAW file, so only its shift is given, from a reference in the same supercell. Our own code aligns each cell with the perfect one by its far atoms' core levels, and takes out the potential of a charged defect's images, as Kumagai and Oba's point charges (Phys. Rev. B 89, 195205) in the crystal's calculated static permittivity. Bader charges are from critic2, with the smooth valence density summed in the whole density's basins, so they can differ from all-electron ones. The warm-ups start from neutral atoms' density, which in a charged cell draws a harmless warning from VASP's mixer (BRMIX).", "definitions": "A positive shift is to a higher binding energy. It's that between two peaks of one sample, with one Fermi level, in the limit of few defects. A defect that moves the Fermi level also moves all the peaks together, which isn't counted. A charged defect's own potential is counted, with no screening by free carriers or by a nearby defect of the other sign. The initial-state part is from the Kohn–Sham core level in the ground state, and the screening part is the rest, which is negative where the electrons screen the hole better than at the reference. The final state is the one that an SCF with a closed shell reached, and there are no satellites, widths or intensities. Few atoms lie beside a dilute defect, so a shift doesn't show that its peak could be seen. A small v is a vacancy.", "lab_check": "This method missed its lab check, whose mark was a mean miss of 25%. On 36 shifts of a host's atom with one or two known bonds changed, r²SCAN's mean miss was 0.63 eV, or 56% of the measured shifts' mean size (59% in HSE06 and 52% in PBEsol). Of the 34 that were measured at 0.3 eV or more, it gave 33 the right sign and 1 almost no shift, but it gave the smaller shift of Si–H in silicon the wrong sign. All are lines of O, C, Si, Ge or As, so no metal's line was checked, and none was measured at a lone defect in a bulk crystal. They are of the same bond at a surface, at an interface or in a film, where its strain, screening and charge differ. Our shift was too large in 13 of the 14 where our defect was charged (mostly O–H), and too small in 15 of the 22 where it was neutral. On 6 shifts between two forms of a guest, mostly in heavily doped or implanted samples, r²SCAN's mean miss was 2.55 eV (89%), with every sign right. Most of that miss is from two shifts in SiO₂ between forms of opposite charge, which it made about 2.5 times too large.", "known_error": "In our tests in r²SCAN, a cell about twice as large moved 35 shifts at 16 charged defects by a mean 0.02 eV (1.5% of their mean size) and at most 0.08, and 12 shifts at 6 neutral ones by a mean 0.04 eV (6%) and at most 0.15, at a deep defect in silicon. A cutoff of 600 eV with harder PAW files for the light elements moved 20 shifts by a mean 0.01 eV (0.7%). Like atoms' core levels in the perfect cells differ by up to 0.04 eV, and mostly by under 0.01, so a shift of under 0.1 eV means little. Searching 61 defects again, with three times the random moves, found a lower state at 7 of their 183 stable charges (4%).", "lines": [{"line": "N 1s", "atom": "N1", "which": "the defect's own N", "neighbours_in_r²SCAN": "1 N at 1.24 Å and 2 Ge at 1.87 to 2.12 Å", "Bader_charge_in_r²SCAN_e": -0.61, "against": "the line of N_O(-1) in the same crystal", "note": "With the hole the lowest empty level lies only 0.18 eV in PBEsol above the highest filled one, at this k-point, and the far atoms feel only part of the charge that they do of a hole in the perfect crystal (69% in PBEsol). So some charge may have fallen towards that hole, or another final state may lie close by, and this shift is less sure.", "shift_eV": {"r²SCAN": 4.55, "HSE06": 4.77, "PBEsol": 4.24}, "agreement_between_methods": "The three methods agree on the sign. They span 0.53 eV, or 12% of their mean size.", "parts_in_r²SCAN_eV": {"initial_state": 4.96, "screening": -0.41}, "alignment_and_images_included_in_r²SCAN_eV": 0.83, "reference_sites_in_r²SCAN": [{"neighbours": "3 Ge at 1.82 Å", "Bader_charge_e": -1.61}]}, {"line": "N 1s", "atom": "N2", "which": "the defect's own N", "neighbours_in_r²SCAN": "1 N at 1.24 Å and 1 Ge at 1.82 Å", "Bader_charge_in_r²SCAN_e": -0.51, "against": "the line of N_O(-1) in the same crystal", "note": "With the hole the lowest empty level lies only 0.19 eV in r²SCAN above the highest filled one, at this k-point, and the far atoms feel only part of the charge that they do of a hole in the perfect crystal (54% in r²SCAN). So some charge may have fallen towards that hole, or another final state may lie close by, and this shift is less sure.", "shift_eV": {"r²SCAN": 4.86, "HSE06": 5.22}, "no_value": {"PBEsol": "With the core hole, the far atoms feel about half of the usual charge or less, by a rough test of ours. So unless a filled defect level is only polarised, the valence band may have given the defect much of an electron, leaving a hole spread over the cell, whose energy this cell can't give."}, "agreement_between_methods": "The two methods agree on the sign. They span 0.36 eV, or 7% of their mean size.", "parts_in_r²SCAN_eV": {"initial_state": 5.24, "screening": -0.38}, "alignment_and_images_included_in_r²SCAN_eV": 0.83, "reference_sites_in_r²SCAN": [{"neighbours": "3 Ge at 1.82 Å", "Bader_charge_e": -1.61}]}, {"line": "Ge 2p", "atom": "Ge3", "which": "the Ge whose bonds the defect changes most, or one of several such, which is on or near a site of its own, 1.8 Å from the nearest part of the defect", "neighbours_in_r²SCAN": "4 O at 1.72 to 1.97 Å and 1 N at 1.82 Å", "Bader_charge_in_r²SCAN_e": 2.47, "against": "the line of Ge in the perfect crystal", "shift_eV": {"r²SCAN": 0.62, "HSE06": 0.66, "PBEsol": 0.61}, "agreement_between_methods": "The three methods agree on the sign. They span 0.05 eV, or 8% of their mean size.", "parts_in_r²SCAN_eV": {"initial_state": 0.85, "screening": -0.23}, "alignment_and_images_included_in_r²SCAN_eV": 0.55, "reference_sites_in_r²SCAN": [{"neighbours": "6 O at 1.88 to 1.91 Å", "Bader_charge_e": 2.58}]}], "structure_in_r²SCAN": {"shape": "One N lies 0.36 Å from a 3-fold site of O, with 1 N at 1.24 Å, 3 Ge at 1.87 to 2.40 Å and 1 O at 2.43 Å. One N lies between the sites, with 1 N at 1.24 Å, 1 Ge at 1.82 Å and 1 O at 2.25 Å. A 3-fold site of O is empty, 2.47 Å from the N and 1.24 Å from the N. Those two atoms are 1.24 Å apart.", "largest_force_eV_per_Å": 0.03, "triplet_above_the_closed_shell_at_this_structure_and_k_point_eV": 1.24, "nearest_and_most_shifted_atoms": {"columns": "atom, x, y and z (Å from the defect's middle), Bader charge (e), and initial-state shift (eV; Ge 2p, N 1s and O 1s) from its own site in the perfect crystal, or for one of the defect's own atoms from its reference", "rows": ["N1 -1.042 0.367 0.552 -0.61 +4.96", "N2 0.011 -0.050 0.053 -0.51 +5.24", "Ge3 0.339 -1.531 1.049 +2.47 +0.85", "Ge4 -2.156 1.181 -0.705 +2.53 +0.35", "Ge5 0.010 -1.234 -2.111 +2.49 +1.09", "Ge6 -2.039 1.045 2.296 +2.52 +0.77", "Ge7 2.528 1.199 -0.603 +2.52 +0.90", "O8 -0.577 -2.123 -0.592 -1.24 +0.99", "O9 -2.910 1.896 0.842 -1.28 +0.64", "O10 -0.735 2.486 -0.653 -1.29 +0.38", "O11 -1.233 0.168 -2.108 -1.28 +0.51", "O12 1.493 1.848 0.795 -1.25 +0.96", "O13 3.129 0.113 0.781 -1.27 +0.94", "O14 1.065 -0.396 2.370 -1.30 +0.50", "O15 3.154 0.134 -1.983 -1.27 +0.85", "O16 1.523 -2.446 -2.000 -1.27 +0.66", "O17 1.665 -2.602 0.848 -1.30 +1.39", "O18 -0.723 -2.043 2.346 -1.28 +1.16", "O19 3.793 2.436 -0.602 -1.31 +0.98"]}, "references": {"N_O(-1)": "One N lies on a 3-fold site of O, with 3 Ge at 1.82 Å."}, "primitive_cell_Å": ["0.0000 0.0000 2.8701", "4.4116 0.0000 0.0000", "0.0000 4.4116 0.0000"], "supercell_matrix": [[3, 0, 2], [-3, 2, 0], [-3, 0, 2]], "nearest_image_Å": 12.3}, "run_times": ["r²SCAN relaxation in VASP, with core levels and a triplet's single point, 2 runs (144 atoms): 879 to 1,053 s each on 16 vCPUs (Intel Xeon).", "r²SCAN relaxation of the perfect cell in VASP, with core levels (144 atoms): 446 s on 16 vCPUs (AMD EPYC).", "r²SCAN single point in VASP, and its Bader charges in critic2, 3 runs (144 atoms): 294 to 471 s each on 16 vCPUs (AMD EPYC, Intel Xeon).", "r²SCAN single points without a core hole and with each, in VASP, from a semilocal warm-up, 4 runs (144 atoms): 334 to 1,511 s each on 16 vCPUs (AMD EPYC, Intel Xeon).", "HSE06 single point without a core hole, in VASP, from a semilocal warm-up, 3 runs (144 atoms): 1,291 to 1,589 s each on 16 vCPUs (AMD EPYC).", "HSE06 single point with a core hole, in VASP, from a semilocal warm-up, 6 runs (144 atoms): 765 to 1,550 s each on 16 vCPUs (AMD EPYC, Intel Xeon).", "PBEsol single points without a core hole and with each, in VASP, from a semilocal warm-up, 4 runs (144 atoms): 226 to 1,129 s each on 16 vCPUs (AMD EPYC).", "PBEsol single point without a core hole, in VASP, from a semilocal warm-up (144 atoms): 263 s on 16 vCPUs (AMD EPYC)."]}